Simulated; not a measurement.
{"formula": "Zn8Ga2Al", "space_group": "C2/m", "property": "optical response and colour of a metal", "method": {"name": "r²SCAN", "program": "dft", "known_error": "In our tests on 21 metals, its reflectance near 633 nm missed the measured one by 4 percentage points in the median, but by 19 to 28 in copper, TiN and AuAl₂, and in an earlier test by 38 in VN."}, "notes": ["The spectrum is that of independent particles, without local fields or spin–orbit coupling. The free electrons' damping isn't calculated, but taken as 0.1 eV. The transitions between bands are smeared by 0.1 eV, and their lifetimes, which would smooth peaks and dips, are left out.", "A reflectance is a flat surface's at normal incidence, and the colour is that of its mirror reflection in daylight. They and ε are means over polarisations. The film is free-standing and has that mean ε, and the sunlight is AM1.5G. The sphere is far smaller than the wavelength, and a value for a range is a mean over photon energy.", "The lowest plasmon is taken as the first energy at which ε₁ rises through zero with an ε₂ under 2, or under 5 if that zero is sharp. The strongest peak of energy loss can lie far higher. Over 8 eV ε₁ often grazes zero, so the plasmon can be many eV wide, and another zero could have counted. Its energy hasn't been tested against measurement."], "caution": "The crystal's structure or ground state is in some doubt; see the notes after the results.", "values": {"unscreened_plasma_energy_of_free_electrons_eV": 8.1, "least_unscreened_plasma_energy_over_polarisations_eV": 6.65, "polarisation_of_plasmon_and_onset": "in the direction in which the crystal conducts best", "lowest_plasmon_eV": 13.18, "interband_onset_eV": null, "reflectance_percent": {"450 nm": 79, "550 nm": 77, "633 nm": 79, "650 nm": 79}, "permittivity_at_633_nm": {"ε1": -25, "ε2": 33}, "interband_ε2": {"0.5 eV": 102, "0.75 eV": 81, "1 eV": 55, "1.25 eV": 43, "1.5 eV": 37, "2 eV": 31, "3 eV": 15, "5 eV": 2.1}, "plasmonic_quality_−ε1/ε2_at_633_nm": 0.76, "colour_CIELAB": {"L*": 90, "a*": 1, "b*": -2, "C*": 2}, "sunlight_absorbed_by_an_opaque_piece_percent": 20, "daylight_through_a_10_nm_film_percent": 10, "width_of_hyperbolic_range_eV": 0.0, "absorption_of_a_small_sphere_in_water_um2_per_um3": {"400 to 700 nm": 5.8, "700 to 1350 nm": 2.0}, "mean_interband_ε2_from_800_to_2500_nm": 62}, "structure": {"cell": {"a": 16.202, "b": 3.837, "c": 5.964, "beta": 113.26}, "sites": [["Zn", "4i", 0.0835, 0, 0.4678], ["Zn", "4i", 0.1706, 0, 0.9226], ["Zn", "4i", 0.3704, 0, 0.8045], ["Zn", "4i", 0.4577, 0, 0.2672], ["Ga", "4i", 0.2811, 0, 0.3539], ["Al", "2a", 0, 0, 0]], "relaxed_in": "r²SCAN", "starting_structure": "a calculated one from the Alexandria database"}, "ground_state": {"method": "r²SCAN", "program": "dft", "energy_above_hull_meV_per_atom": 47, "magnetic_order": "none"}, "notes_on_the_results": {"notes": ["The free electrons' plasma energy is 8.10 eV (9.1 along b, 8.4 at 22° from a and 6.6 at 45° from c). The plasmon is given for light polarised in the direction in which the crystal conducts best. With the transitions between bands, the lowest plasmon lies at 13.18 eV, where that polarisation's ε₁ rises through zero and ε₂, with the free electrons' part, is 0.56.", "For light polarised in the direction in which the crystal conducts best, the ε₂ of the transitions between bands is already over 1 at 0.3 eV, the lowest energy that is looked at, so no onset is given. A clear window, in which it stays under 1 just above the plasmon, is looked for only where the plasmon lies under 5 eV.", "At 633 nm, by axis, ε is −35 + 29i along b, −31 + 18i at 11° from a and −7.8 + 50i at 34° from c. Depending on the polarisation, the reflectance runs from 70 to 84%, a contrast of 14 points.", "The absorption of a small sphere of it in water has no strong, clear peak between 0.5 and 5 eV, but rises to 48 μm² per μm³ by 5 eV. The sphere's plasmon needs ε₁ near −3.5 and a small ε₂.", "From 1.26 eV to 1.77 eV, ε₁ is negative for one polarisation and positive for another. But to count as hyperbolic it has to be larger in size than ε₂ in both, and no such range is 0.05 eV wide. Within that stretch it comes nearest at 1.48 eV, where ε is −65 + 35i at 9° from a and 18 + 41i nearly perpendicular to the ab plane.", "The remaining notes are on the crystal's structure and ground state.", "The crystal's relaxation moved far from the starting structure."]}, "run_times": {"this_property": ["r²SCAN single point with independent-particle optics (11 atoms, 405 k-points, 119 bands, k·p interpolation between the k-points): 51 s on 16 vCPUs (AMD EPYC)."]}}